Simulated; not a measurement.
{"formula": "Cu2RhO2(SeO4)", "space_group": "C2/c", "property": "electric field gradients and quadrupole couplings", "method": {"name": "r²SCAN+U (U = 3 eV on Cu)", "program": "dft", "known_error": "In our tests on 74 crystals, none a known magnet or with a U, 83 quadrupole couplings lay typically 10% from the measured ones, but small ones can be far off, and in four salts with nearly degenerate d orbitals Fe's Mössbauer splittings were mostly 1.6 to 3 times too large."}, "notes": ["The gradients are for atoms at rest. Vzz is the tensor's principal value of largest size. A coupling is the size of eQVzz/h, for the isotope's tabulated quadrupole moment Q (Stone, IAEA, INDC(NDS)-0833, 2021). A site's number counts its element's sites in the structure's order.", "The gradients are those of the magnetic state, whose order, uneven filling of the orbitals or slight distortion can give a site a gradient or an asymmetry that the structure's symmetry forbids. Where it makes a site's atoms differ, the largest is given. An NQR line leaves out the hyperfine field of that order, which would split it.", "The remaining notes are on the crystal's structure and ground state.", "r²SCAN+U can choose the wrong magnetic order, or give one to a crystal that really has none."], "caution": "Some of these results are doubtful; see the notes after them.", "structure": {"cell": {"a": 9.69, "b": 8.889, "c": 5.19, "beta": 96.23}, "sites": [["Cu", "8f", 0.1978, 0.1035, 0.2946], ["Rh", "4e", 0, 0.4124, 0.25], ["Se", "4e", 0, 0.7822, 0.25], ["O", "8f", 0.1, 0.253, 0.0811], ["O", "8f", 0.1054, 0.4211, 0.5993], ["O", "8f", 0.1226, 0.101, 0.6506]], "relaxed_in": "r²SCAN+U (U = 3 eV on Cu)", "starting_structure": "a calculated one from the Alexandria database"}, "values": {"sites": {"Cu": {"Vzz_1e21_V_per_m2": 6.99, "asymmetry": 0.71, "Vzz_axis": "at 25° to its shortest bond (to O)", "isotope": "63Cu", "quadrupole_coupling_size_MHz": 37.2, "highest_NQR_line_MHz": 20.1}, "Rh": {"Vzz_1e21_V_per_m2": -1.78, "asymmetry": 0.23}, "Se": {"Vzz_1e21_V_per_m2": -10.4, "asymmetry": 0.63}, "O1": {"Vzz_1e21_V_per_m2": -12.6, "asymmetry": 0.88, "isotope": "17O", "quadrupole_coupling_size_MHz": 7.78, "highest_NQR_line_MHz": 2.1}, "O2": {"Vzz_1e21_V_per_m2": -1.14, "asymmetry": 0.74, "isotope": "17O", "quadrupole_coupling_size_MHz": 0.708, "highest_NQR_line_MHz": 0.196}, "O3": {"Vzz_1e21_V_per_m2": 16.4, "asymmetry": 0.43, "isotope": "17O", "quadrupole_coupling_size_MHz": 10.2, "highest_NQR_line_MHz": 2.95}}}, "ground_state": {"method": "r²SCAN+U", "program": "dft", "energy_above_hull_meV_per_atom": 151, "magnetic_order": "ferromagnetic", "kind_of_order_is_decided_in_this_method": false}, "notes_on_the_results": {"notes": ["By Löwdin's projections, Cu's d orbitals hold 9.54 electrons, and dxy + dx²−y² − (dxz + dyz)/2 − dz² is +0.34, with z along the axis of Vzz. These counts move charge from anions to cations, so they compare only between sites with like neighbours, and to about 0.03 electron. A positive imbalance makes Vzz more positive, but uneven p orbitals, which aren't counted, often outweigh it.", "At Rh, Se, O1, O2 and O3, a coarser mesh of k-points may change the gradient by up to a quarter, or by 0.04 × 10²¹ V/m² where it is small.", "Where the asymmetry is near 1, Vzz's sign and axis say little.", "The remaining notes are on the crystal's structure and ground state.", "The magnetic order is undecided, since the lowest states are too close to rank with confidence.", "The electrons with a U may settle in several states, and this is the lowest that a search found in this cell.", "The crystal comes out as a metal with its U, which suits insulators: a U favours moments, and an order of charges or orbitals that would open a gap can be missed."]}, "run_times": {"this_property": ["r²SCAN+U single point with electric field gradients, 2 runs (20 atoms, spin-polarised): 84 s (448 k-points) and 2.5 min (864 k-points) on 16 vCPUs (AMD EPYC).", "r²SCAN+U single point (20 atoms, 448 k-points, spin-polarised): 1.9 min on 16 vCPUs (AMD EPYC).", "Together these used 94 vCPU-minutes."]}}